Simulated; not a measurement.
{"kind": "a ferroelectric domain wall's energy and its barrier to moving", "material": "ZrO₂", "phase": "the polar orthorhombic phase (Pca2₁), with its long axis a, its polar and spacer layers of oxygen stacked along b, and its polar axis c. Its non-polar parent is taken as the cubic fluorite", "condition": "on its own relaxed lattice", "wall": "180° wall on (010), with the tetragonal pattern kept and the polar layers in register", "domains": "B is A under the operation (−a,b,−c) about a cation's site of the cubic fluorite. The tetragonal pattern is the oxygen columns' alternating shift along a.", "route": "As the wall moves, the threefold oxygens pass through the cations' plane, into the next tetrahedron along c. A layer that is half switched shears towards the monoclinic phase, and isn't counted as a form of this wall.", "method": "Plane-wave PAW DFT at 0 K, with no applied field and no zero-point energy, in our DFT code, whose builds are named with the runs below. The main method is r²SCAN+rVV10, on whose forces the structures were relaxed. The periodic cell has 132 sites and two walls, and is 56 Å long. Its first two vectors are the single domain's, and its third was free. The two domains were joined at a plane and relaxed. After a first, narrower search, the learned potential PET-MAD relaxed 180 shaken or shifted copies of one wall, in 2 rounds that each began from the lowest form so far. DFT relaxed 5 forms, that of the first search included, each with the second wall made an image of the first, and the wall's energy is half of the cell's excess. A form was barred if it changed the middle of a domain, moved the wall, left over 11.5 Å with no polar row, had a monoclinic layer or reversed the polarisation more than once. The step is a climbing elastic band of 18 images, on which one wall moves by 5.06 Å to its next like place, everywhere at once. PET-MAD relaxed 12 starting paths, and DFT 2 of them, with steps that the potential proposed. For those starts and steps, a rough term for long-range electric fields was added to the potential. r²SCAN and PBEsol each relaxed the main method's form again, on its own relaxed crystal's lattice, and its band too if that form lasted. The values in LDA and HSE06 are single points on the main method's structures, stretched to each one's own lattice, which tend to agree better than separate relaxations would. Our DFT code's energies are on a 4×4×1 k-mesh through Γ, where the relaxations had it shifted, at a cutoff of 540 eV (510 in HSE06). Its search for lower electronic states was on for each of those points, which were closed shells, without spin. A real wall moves far more easily, by small nuclei and with the help of heat.", "numerical_checks": "In a few early wurtzites and PbTiO₃, VASP's wall energies and barriers on the same structures lay within 3% of these. In 19 walls a search three times as wide changed no energy by over 0.1%, and lowered no barrier by over 3.4 mJ/m² (7%). In short cells of 17 wurtzites and PbTiO₃ the RPA's wall energies lay 3 to 14% over r²SCAN's, and its barriers within 9%. In AgI, CuI and CuBr its energies were 25 to 290% higher, and its barriers up to 41%. In nine fluorites its energies lay within 3%, but for the Pbca wall's, which were about 10 mJ/m² (35 to 71%) lower, and its barriers were up to 54% higher. In longer cells GaN's values moved by under 1%, and the energy and barrier of PbTiO₃'s 90° wall by 1.5 and 11%.", "series": ["Domain walls in ZrO₂, on its own relaxed lattice, changing the wall", "The 180° wall on (010), with the tetragonal pattern kept and the polar layers in register, moving so that the threefold oxygens pass through the cations' plane, into the next tetrahedron along c, in crystals of the fluorite family on their own lattices, changing the crystal"], "lab_check": "No measured wall energy, barrier or binding energy was found for HfO₂ or ZrO₂, so these values are unchecked. Of the first twelve 180° walls calculated in Hf₀.₅Zr₀.₅O₂, the main method's lowest is the one that is locally Pbca, which is the one that has been imaged (PMC8814215). That is a weak test, since earlier calculations agree. A preprint's line scans find more La at two of HfO₂'s walls than in the domains (arXiv:2603.15041), and our mark, set beforehand, was that La paired with a vacancy binds by over 0.05 eV at more than half of the walls. It does so at four of the six that were calculated, one of them by only 0.07 eV, and the other two give no binding, since the vacancy hops. That too is weak, as it tests only a sign, and our rule for telling a hop was settled after those runs.", "doubts": ["Some of these results are doubtful; see the notes after them."], "wall_energy_mJ_per_m2": {"r²SCAN+rVV10": 308.9, "r²SCAN": 291.5, "PBEsol": 297.5, "LDA": 307.7, "HSE06": 289.3}, "barrier_to_one_step_mJ_per_m2": {"r²SCAN+rVV10": 468.9, "r²SCAN": 490.0, "PBEsol": 435.2, "LDA": 412.0, "HSE06": 485.9}, "agreement": "The methods agree on the sign of the wall's energy, and span 6% of the largest value. The methods agree on the sign of the barrier, and span 16% of the largest value.", "frame": "The wall lies in the xy plane, with the domain A above it and B below, and a step moves it upwards, so that B grows. From the non-polar parent, A's cations are shifted against its anions towards +x, and B's towards −x, and at a 90° wall both towards +z as well. A row is a line of atoms along x.", "in_r²SCAN+rVV10": {"single_domain": {"lattice_Å": {"a": 5.271, "b": 5.06, "c": 5.083}, "change_of_polarisation_as_the_wall_passes_by_Berry_phases_µC_per_cm2": 132.8}, "expansion_across_the_wall_pm": 8, "offset_of_A's_cation_lattice_from_B's_along_x_and_y_pm": [-5, 0], "rows_across_the_wall": {"columns": "element, height above the wall (Å), shift along x (Å) from the middle of its four cations in the cubic parent", "rows": ["O -7.2 0.071", "O -7.2 -0.010", "O -4.7 0.001", "O -4.7 0.000", "O -2.1 -0.070", "O -2.1 0.010", "O 0.4 -0.444", "O 0.4 -0.494", "O 2.9 -0.011", "O 2.9 -0.012", "O 5.5 -0.556", "O 5.5 -0.562", "O 8.0 -0.007", "O 8.0 -0.007"]}, "bonds_and_charges": {"about": "An ion's neighbours are the counter-ions within 1.27 times the mean of its three shortest bonds.", "in_a_domain": {"O": {"least_and_most_Bader_charge": [-1.35, -1.34]}, "Zr": {"ions_by_number_of_neighbours": {"7": 4}, "shortest_mean_longest_bond_Å": [2.035, 2.16, 2.253], "least_and_most_Bader_charge": [2.69, 2.69]}}, "within_2.9_Å_of_the_wall": {"O": {"least_and_most_Bader_charge": [-1.36, -1.33]}, "Zr": {"ions_by_number_of_neighbours": {"7": 4}, "shortest_mean_longest_bond_Å": [2.018, 2.165, 2.351], "least_and_most_Bader_charge": [2.69, 2.7]}}, "the_same_at_the_top_of_the_step": {"Zr": {"ions_by_number_of_neighbours": {"7": 6}, "shortest_mean_longest_bond_Å": [1.999, 2.16, 2.25], "least_and_most_Bader_charge": [2.69, 2.69]}, "O": {"least_and_most_Bader_charge": [-1.37, -1.34]}}}, "step": {"wall's_area_in_the_cell_Å2": 26.8, "images'_energies_meV": [0, 13, 194, 495, 255, 142, 221, 121, 107, 295, 497, 598, 591, 695, 784, 629, 432, 84, 23, 1], "share_of_the_step's_dipole_by_formal_charges": [0.0, 0.02, 0.2, 0.45, 0.62, 0.9, 1.05, 1.45, 1.37, 1.2, 1.01, 0.83, 0.68, 0.76, 0.85, 0.91, 0.98, 1.01, 1.02, 1.0], "furthest_move": "O, by 2.20 Å"}}, "in_r²SCAN": {"lattice_Å": {"a": 5.286, "b": 5.072, "c": 5.097}, "change_of_polarisation_as_the_wall_passes_by_Berry_phases_µC_per_cm2": 135.9}, "in_PBEsol": {"lattice_Å": {"a": 5.256, "b": 5.05, "c": 5.07}, "change_of_polarisation_as_the_wall_passes_by_Berry_phases_µC_per_cm2": 132.6}, "band_edges": {"about": "On the k-mesh, with the potentials lined up in the middles of the domains.", "r²SCAN+rVV10": {"gap_of_a_single_domain_eV": 4.406, "gap_of_the_cell_with_walls_eV": 4.377, "shifts_of_its_valence_and_conduction_edges_eV": [0.03, 0.0]}, "HSE06": {"gap_of_a_single_domain_eV": 5.531, "gap_of_the_cell_with_walls_eV": 5.497, "shifts_of_its_valence_and_conduction_edges_eV": [0.03, 0.0]}}, "structure_in_r²SCAN+rVV10": {"about": "The atoms within 5.5 Å of the plane where the domains were joined, in Å.", "cell": [[5.083, 0.0, 0.0], [0.0, 5.271, 0.0], [0.0, -0.001, 55.833]], "atoms": ["O 1.400 1.107 -5.139", "O 3.941 1.522 -5.139", "O 1.319 3.704 -4.993", "O 3.860 4.196 -4.992", "Zr 0.013 2.615 -3.800", "Zr 2.553 0.013 -3.800", "O -1.245 1.030 -2.523", "O 1.297 1.595 -2.524", "O -1.246 3.632 -2.523", "O 1.295 4.265 -2.524", "Zr 0.037 0.012 -1.246", "Zr 2.580 2.613 -1.246", "O 1.192 1.105 0.093", "O 3.733 1.519 0.092", "O 1.272 3.702 -0.055", "O 3.814 4.193 -0.054", "Zr -0.055 2.739 1.233", "Zr 2.486 -0.116 1.233", "O 0.801 1.866 2.855", "O 3.343 0.756 2.856", "O 0.752 4.516 2.267", "O 3.293 3.378 2.267", "Zr 0.006 0.138 3.916", "Zr 2.547 2.484 3.915", "O 1.258 1.200 5.279", "O 3.800 1.422 5.279", "O 1.258 3.829 4.926", "O 3.799 4.065 4.926"]}, "notes_on_the_results": {"doubts": ["PET-MAD put a barred structure 13 mJ/m² (4%) below this form, so the wall may be only metastable.", "Only the band's two ends follow the named route, as on the way its dipole runs back by up to 83% of the step's in at least one functional. So the barrier is that of carrying a row of oxygens by 2.2 Å, and isn't what limits the wall, which steps far more easily by its other route."]}, "run_times": ["r²SCAN+rVV10 relaxation of the unit cell in our DFT code, with starts or steps proposed by the learned potential PET-MAD, and its Berry phases (12 atoms): 42 s on 8 vCPUs (AMD EPYC).", "r²SCAN+rVV10 relaxations and elastic bands of a clean wall in our DFT code, with starts or steps proposed by the learned potential PET-MAD and a rough term for long-range fields (132 atoms): 6,597 s on 16 vCPUs (Intel Xeon).", "search for a wall's forms by the learned potential PET-MAD, with a rough term for long-range fields, 2 runs (132 atoms): 732 to 991 s each on 16 vCPUs (AMD EPYC).", "r²SCAN+rVV10 relaxation of a clean wall in our DFT code, with starts or steps proposed by the learned potential PET-MAD, 6 runs (132 atoms): 221 to 702 s each on 16 vCPUs (AMD EPYC, AMD EPYC 9755, Intel Xeon).", "search for a wall's paths by the learned potential PET-MAD, with a rough term for long-range fields (132 atoms): 2,084 s on 16 vCPUs (AMD EPYC).", "r²SCAN+rVV10 elastic band of a clean wall in our DFT code, with starts or steps proposed by the learned potential PET-MAD and a rough term for long-range fields, 3 runs (132 atoms): 1,250 to 3,686 s each on 16 vCPUs (AMD EPYC).", "r²SCAN+rVV10 single points in our DFT code, with a search for lower electronic states (132 atoms): 609 s on 16 vCPUs (AMD EPYC).", "LDA relaxation of the unit cell in our DFT code, with starts or steps proposed by the learned potential PET-MAD, and its Berry phases (12 atoms): 42 s on 8 vCPUs (AMD EPYC).", "LDA single points in our DFT code, with a search for lower electronic states (132 atoms): 446 s on 16 vCPUs (Intel Xeon).", "HSE06 relaxation of the unit cell in our DFT code, with starts or steps proposed by the learned potential PET-MAD (12 atoms): 51 s on 8 vCPUs (AMD EPYC).", "HSE06 single points in our DFT code, with a search for lower electronic states (132 atoms): 103 s on one H100.", "r²SCAN relaxation of the unit cell in our DFT code, with starts or steps proposed by the learned potential PET-MAD, and its Berry phases (12 atoms): 49 s on 8 vCPUs (AMD EPYC).", "r²SCAN relaxations and elastic bands of a clean wall in our DFT code, with starts or steps proposed by the learned potential PET-MAD and a rough term for long-range fields (132 atoms): 16,991 s on 16 vCPUs (Intel Xeon).", "r²SCAN relaxation of a clean wall in our DFT code, with starts or steps proposed by the learned potential PET-MAD, 2 runs (132 atoms): 198 to 383 s each on 16 vCPUs (Intel Xeon).", "r²SCAN elastic band of a clean wall in our DFT code, with starts or steps proposed by the learned potential PET-MAD and a rough term for long-range fields (132 atoms): 2,327 s on 16 vCPUs (AMD EPYC).", "r²SCAN single points in our DFT code, with a search for lower electronic states (132 atoms): 575 s on 16 vCPUs (AMD EPYC).", "PBEsol relaxation of the unit cell in our DFT code, with starts or steps proposed by the learned potential PET-MAD, and its Berry phases (12 atoms): 51 s on 8 vCPUs (AMD EPYC).", "PBEsol relaxations and elastic bands of a clean wall in our DFT code, with starts or steps proposed by the learned potential PET-MAD and a rough term for long-range fields (132 atoms): 9,253 s on 16 vCPUs (Intel Xeon).", "PBEsol relaxation of a clean wall in our DFT code, with starts or steps proposed by the learned potential PET-MAD, 2 runs (132 atoms): 132 to 137 s each on 16 vCPUs (AMD EPYC).", "PBEsol elastic band of a clean wall in our DFT code, with starts or steps proposed by the learned potential PET-MAD and a rough term for long-range fields (132 atoms): 1,777 s on 16 vCPUs (AMD EPYC).", "PBEsol single points in our DFT code, with a search for lower electronic states (132 atoms): 152 s on 16 vCPUs (AMD EPYC)."]}